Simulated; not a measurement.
{"formula": "SrAg9Bi2", "space_group": "R-3m", "property": "electric field gradients and quadrupole couplings", "method": {"name": "r²SCAN", "program": "dft", "known_error": "In our tests on 74 crystals, 83 quadrupole couplings of various elements lay typically 10% from the measured ones, and within 25% four times in five, though small ones can be far off."}, "notes": ["The gradients are for atoms at rest. Vzz is the tensor's principal value of largest size. A coupling is the size of eQVzz/h, for the isotope's tabulated quadrupole moment Q (Stone, IAEA, INDC(NDS)-0833, 2021, and for Bi arXiv:2503.19488). A site's number counts its element's sites in the structure's order. The gradients are calculated with harder PAW data than usual, which can change the gradients at elements other than Bi by about a tenth.", "Spin–orbit coupling is left out, which can move the gradients at and beside Bi. In our tests it moved some heavy elements' by next to nothing, and Bi's in Bi₂Se₃ by over half."], "caution": "Some of these results are doubtful; see the notes after them.", "structure": {"cell": {"a": 5.715, "c": 27.295}, "sites": [["Sr", "3a", 0, 0, 0], ["Ag", "3b", 0, 0, 0.5], ["Ag", "6c", 0, 0, 0.3337], ["Ag", "18h", 0.1651, 0.8349, 0.2494], ["Bi", "6c", 0, 0, 0.1433]], "relaxed_in": "r²SCAN", "starting_structure": "a calculated one from the Alexandria database"}, "values": {"sites": {"Sr": {"Vzz_1e21_V_per_m2": 2.1, "asymmetry": 0.0, "isotope": "87Sr", "quadrupole_coupling_size_MHz": 15.5, "highest_NQR_line_MHz": 2.58}, "Ag1": {"Vzz_1e21_V_per_m2": -7.14, "asymmetry": 0.0}, "Ag2": {"Vzz_1e21_V_per_m2": -12.9, "asymmetry": 0.0}, "Ag3": {"Vzz_1e21_V_per_m2": -8.01, "asymmetry": 0.31}, "Bi": {"Vzz_1e21_V_per_m2": -24.6, "asymmetry": 0.0, "Vzz_axis": "along c", "isotope": "209Bi", "quadrupole_coupling_size_MHz": 251, "highest_NQR_line_MHz": 41.9}}}, "ground_state": {"method": "r²SCAN", "program": "dft", "energy_above_hull_meV_per_atom": 106, "magnetic_order": "none"}, "notes_on_the_results": {"notes": ["By Löwdin's projections, Bi's p orbital along the axis of Vzz holds 1.27 electrons, and the two across it 1.13 each on average. These counts move charge from anions to cations, so they compare only between sites with like neighbours, and to about 0.03 electron. In our tests an imbalance of under 0.2 electron followed the gradient poorly.", "At Sr, Ag1, Ag2 and Ag3, a coarser mesh of k-points may change the gradient by up to a quarter, or by 0.04 × 10²¹ V/m² where it is small."]}, "run_times": {"this_property": ["r²SCAN single point with electric field gradients (12 atoms, 864 k-points, 800 eV cutoff): 26 s on 16 vCPUs (AMD EPYC).", "r²SCAN single point with electric field gradients (12 atoms, 392 k-points, 800 eV cutoff): 1.8 min on 4 vCPUs (Intel Xeon).", "r²SCAN single point (12 atoms, 392 k-points): 65 s on 4 vCPUs (Intel Xeon).", "Together these used 19 vCPU-minutes."]}}